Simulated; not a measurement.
{"formula": "C22H24N2O6S", "space_group": "P1", "property": "relaxed structure and formation energy", "method": {"name": "r²SCAN+rVV10", "program": "dft", "known_error": "On molecular and organic crystals with hydrogen in our tests, none with a Hubbard U, it put 14 formation energies 0.1 eV per atom below their measured enthalpies, and made volumes 5% too small, on average. Its competing phases and elements may have used any of our builds. Put on one zero, their energies agreed within 0.13 meV per atom in nine of ten, but about one magnetic run in fifty ended in another state."}, "notes": ["The hull is built from a list of measured and predicted phases of these elements, in the same method. Most of those were relaxed by a learned potential and then loosely by DFT, which in a few left the potential's cell as it was.", "The formation energy leaves out zero-point energy, which matters with so much hydrogen.", "The cohesive energy is relative to free atoms, and not to free molecules.", "An organic compound can lie far above the hull and still keep, since its bonds change only over high barriers.", "The groups are judged by their atoms' distances, and leave out bonds to metals.", "A label such as C1 counts that element's sites, in the structure's order.", "The formation energy is relative to graphite, H₂ molecules, O₂ molecules, N₂ molecules and orthorhombic S₈.", "Our list of phases has no other structure of this formula, so none was compared.", "In a crystal of molecules, the gap in r²SCAN+rVV10 was typically 35 to 45% narrower than by G₀W₀ in our tests."], "structure": {"cell": {"a": 7.707, "b": 7.958, "c": 8.722, "alpha": 103.64, "beta": 93.78, "gamma": 91.35}, "sites": [["C", "1a", 0, 0, 0], ["C", "1a", 0.0033, 0.1951, 0.0122], ["C", "1a", 0.0655, 0.8718, 0.2116], ["C", "1a", 0.1354, 0.9489, 0.1089], ["C", "1a", 0.1529, 0.8125, 0.3419], ["C", "1a", 0.157, 0.4648, 0.9892], ["C", "1a", 0.1725, 0.27, 0.9679], ["C", "1a", 0.2188, 0.1838, 0.8008], ["C", "1a", 0.3625, 0.4599, 0.4799], ["C", "1a", 0.3906, 0.2846, 0.4241], ["C", "1a", 0.4191, 0.7723, 0.4758], ["C", "1a", 0.4424, 0.5822, 0.414], ["C", "1a", 0.4991, 0.2305, 0.3022], ["C", "1a", 0.548, 0.5265, 0.2891], ["C", "1a", 0.5769, 0.3519, 0.2336], ["C", "1a", 0.6563, 0.5261, 0.8439], ["C", "1a", 0.697, 0.3696, 0.7474], ["C", "1a", 0.7115, 0.6802, 0.8089], ["C", "1a", 0.7959, 0.3728, 0.6207], ["C", "1a", 0.8081, 0.6809, 0.6792], ["C", "1a", 0.8524, 0.5246, 0.5843], ["C", "1a", 0.8728, 0.8453, 0.1816], ["H", "1a", 0.0142, 0.9309, 0.8769], ["H", "1a", 0.0546, 0.4934, 0.9069], ["H", "1a", 0.1117, 0.1894, 0.7135], ["H", "1a", 0.1243, 0.5243, 0.1094], ["H", "1a", 0.2498, 0.0482, 0.7882], ["H", "1a", 0.2727, 0.9754, 0.1039], ["H", "1a", 0.2785, 0.2503, 0.0511], ["H", "1a", 0.2783, 0.5275, 0.9693], ["H", "1a", 0.2779, 0.5023, 0.5752], ["H", "1a", 0.333, 0.2494, 0.7701], ["H", "1a", 0.3279, 0.1897, 0.4754], ["H", "1a", 0.3495, 0.7977, 0.5832], ["H", "1a", 0.5431, 0.8457, 0.4985], ["H", "1a", 0.5219, 0.0939, 0.26], ["H", "1a", 0.5789, 0.5297, 0.9437], ["H", "1a", 0.6075, 0.6225, 0.2369], ["H", "1a", 0.6605, 0.3091, 0.1377], ["H", "1a", 0.6544, 0.2472, 0.7687], ["H", "1a", 0.8029, 0.8979, 0.286], ["H", "1a", 0.8372, 0.7066, 0.14], ["H", "1a", 0.8451, 0.8008, 0.6492], ["H", "1a", 0.8945, 0.2215, 0.9354], ["H", "1a", 0.9274, 0.5215, 0.4835], ["H", "1a", 0.9798, 0.2593, 0.1342], ["O", "1a", 0.0748, 0.7413, 0.4273], ["O", "1a", 0.3254, 0.8448, 0.3576], ["O", "1a", 0.5287, 0.8414, 0.0317], ["O", "1a", 0.6408, 0.0034, 0.843], ["O", "1a", 0.7813, 0.0747, 0.5463], ["O", "1a", 0.9428, 0.2117, 0.4176], ["N", "1a", 0.8361, 0.9396, 0.0568], ["N", "1a", 0.8429, 0.2081, 0.5204], ["S", "1a", 0.6639, 0.8786, 0.937]], "relaxed_in": "r²SCAN+rVV10", "before_relaxation": {"source": "a measured one from the Crystallography Open Database", "space_group": "P1", "cell": {"a": 7.759, "b": 8.008, "c": 8.972, "alpha": 104.12, "beta": 93.89, "gamma": 90.64}, "sites": [["C", "1a", 0, 0, 0], ["C", "1a", 0.0066, 0.1934, 0.0094], ["C", "1a", 0.0567, 0.8748, 0.2087], ["C", "1a", 0.1302, 0.9484, 0.1106], ["C", "1a", 0.1403, 0.8155, 0.3381], ["C", "1a", 0.1644, 0.4554, 0.9822], ["C", "1a", 0.1744, 0.2608, 0.9602], ["C", "1a", 0.2103, 0.1721, 0.7952], ["C", "1a", 0.3569, 0.4695, 0.4744], ["C", "1a", 0.3888, 0.2949, 0.4172], ["C", "1a", 0.404, 0.7813, 0.4753], ["C", "1a", 0.4343, 0.5929, 0.414], ["C", "1a", 0.4978, 0.2444, 0.3], ["C", "1a", 0.5427, 0.5398, 0.2942], ["C", "1a", 0.5743, 0.367, 0.238], ["C", "1a", 0.6571, 0.5365, 0.8413], ["C", "1a", 0.6956, 0.3796, 0.746], ["C", "1a", 0.7123, 0.6894, 0.8079], ["C", "1a", 0.7922, 0.3814, 0.6218], ["C", "1a", 0.806, 0.6878, 0.6802], ["C", "1a", 0.8484, 0.5309, 0.5863], ["C", "1a", 0.865, 0.8523, 0.1757], ["H", "1a", 0.0153, 0.9329, 0.8923], ["H", "1a", 0.0686, 0.481, 0.915], ["H", "1a", 0.1106, 0.1834, 0.7255], ["H", "1a", 0.145, 0.5093, 0.0899], ["H", "1a", 0.2305, 0.0498, 0.7875], ["H", "1a", 0.2514, 0.9665, 0.1105], ["H", "1a", 0.2725, 0.2377, 0.03], ["H", "1a", 0.273, 0.5007, 0.9558], ["H", "1a", 0.2818, 0.5038, 0.5551], ["H", "1a", 0.3128, 0.226, 0.7664], ["H", "1a", 0.3355, 0.211, 0.4591], ["H", "1a", 0.3364, 0.7976, 0.5672], ["H", "1a", 0.5164, 0.8439, 0.5071], ["H", "1a", 0.5203, 0.1258, 0.2618], ["H", "1a", 0.5935, 0.5403, 0.9289], ["H", "1a", 0.5952, 0.6231, 0.251], ["H", "1a", 0.6486, 0.3322, 0.1568], ["H", "1a", 0.6571, 0.2743, 0.7651], ["H", "1a", 0.8031, 0.9043, 0.268], ["H", "1a", 0.8298, 0.7292, 0.1382], ["H", "1a", 0.8403, 0.7928, 0.6579], ["H", "1a", 0.9084, 0.2202, 0.9435], ["H", "1a", 0.9141, 0.5263, 0.5], ["H", "1a", 0.9906, 0.2565, 0.1169], ["O", "1a", 0.0622, 0.7426, 0.4169], ["O", "1a", 0.3106, 0.8523, 0.3586], ["O", "1a", 0.5278, 0.8561, 0.0221], ["O", "1a", 0.6486, 0.012, 0.8418], ["O", "1a", 0.7694, 0.0832, 0.5413], ["O", "1a", 0.9405, 0.2169, 0.4244], ["N", "1a", 0.834, 0.9464, 0.0534], ["N", "1a", 0.837, 0.2149, 0.5217], ["S", "1a", 0.666, 0.8886, 0.9333]]}}, "values": {"formation_energy_eV_per_atom": -0.178, "energy_above_hull_meV_per_atom": 270, "cohesive_energy_eV_per_atom": 4.82, "band_gap_eV": 2.44, "gap_is_direct": false, "least_direct_gap_eV": 2.45, "density_g_per_cm3": 1.42, "volume_Å3_per_atom": 9.42, "magnetic_order": "none", "covalent_groups_of_non_metals_per_formula_unit": {"C22H24N2O6S": 1}, "dimensions_of_bonding": 0, "is_polar": true, "nearest_neighbours_Å": {"C–H": 1.08, "C–O": 1.22, "O–N": 1.22, "C–C": 1.33, "O–S": 1.44, "C–N": 1.46}, "neighbours": {"C1": "1 H at 1.10 Å, 2 C at 1.49 and 1.53 Å and 1 N at 1.50 Å", "C2": "2 H at 1.09 Å (108° apart) and 2 C at 1.53 Å (C–C–C 115°)", "C3 and C12": "3 C at 1.33 to 1.50 Å", "C4": "1 H at 1.08 Å and 2 C at 1.33 and 1.49 Å (C–C–C 112°)", "C5": "2 O at 1.22 and 1.34 Å and 1 C at 1.46 Å", "C6 and C8": "3 H at 1.09 to 1.10 Å and 1 C at 1.53 Å", "C7": "1 H at 1.10 Å and 3 C at 1.53 Å", "C9, C10, C13, C14, C15, C16, C17, C20 and C21": "1 H at 1.08 to 1.09 Å and 2 C at 1.38 to 1.40 Å (C–C–C 118 to 121°)", "C11": "2 H at 1.09 Å (110° apart), 1 O at 1.46 Å and 1 C at 1.50 Å (O–C–C 111°)", "C18": "2 C at 1.40 Å (122° apart) and 1 S at 1.77 Å", "C19": "2 C at 1.39 Å and 1 N at 1.46 Å", "C22": "2 H at 1.09 and 1.10 Å (108° apart), 1 N at 1.48 Å and 1 C at 1.49 Å (N–C–C 102°)", "H1, H2, H3, H4, H5, H6, H7, H8, H9, H10, H11, H12, H13, H14, H15, H16, H17, H18, H19, H20, H21, H22, H23 and H24": "1 C at 1.08 to 1.10 Å", "O1": "1 C at 1.22 Å", "O2": "2 C at 1.34 and 1.46 Å (115° apart)", "O3 and O4": "1 S at 1.44 Å", "O5 and O6": "1 N at 1.22 to 1.23 Å", "N1": "2 C at 1.48 and 1.50 Å and 1 S at 1.62 Å", "N2": "2 O at 1.22 and 1.23 Å (124° apart) and 1 C at 1.46 Å", "S": "2 O at 1.44 Å (121° apart), 1 N at 1.62 Å and 1 C at 1.77 Å"}, "lowest_mixture_of_other_formulas": [{"formula": "C", "share_of_atoms": 0.382}, {"formula": "H2O", "space_group": "R-3", "share_of_atoms": 0.327, "formation_energy_eV_per_atom": -1.067, "structure_is_from": "the Materials Project"}, {"formula": "(NH4)2S", "space_group": "Fm-3m", "share_of_atoms": 0.2, "formation_energy_eV_per_atom": -0.377, "structure_is_from": "OQMD"}, {"formula": "CH4", "space_group": "I-43m", "share_of_atoms": 0.091, "formation_energy_eV_per_atom": -0.258, "structure_is_from": "the Materials Project"}], "energy_above_that_mixture_meV_per_atom": 270}, "measured": ["Measured at 100 K: a = 7.759 Å, b = 8.008 Å, c = 8.972 Å, α = 104.12°, β = 93.89° and γ = 90.64° (Kramer and Fu, Journal of the American Chemical Society, 2015; COD 4123523). The relaxed volume is 3.9% smaller. In the measured cell, the relaxed fractional coordinates put every atom but H within 0.16 Å of its measured place, and every H within 0.29 Å. A measured place of H is often rough, above all where it was found with X-rays, which hardly see H and put it too near the atom that it is bonded to."], "notes_on_the_results": {"notes": ["DFT reaches this structure both by itself and after a learned potential has taken the relaxation's first steps. No distortion of lower symmetry was looked for, except any that an order of spins or orbitals brings, so the crystal may be unstable against one.", "The strongest bonds, judged by their lengths, form separate C₂₂H₂₄O₆N₂S groups, and the shortest contact between those is H–H at 2.17 Å. Between atoms other than H it is C–O at 3.01 Å.", "No moments survive from a start with parallel spins.", "The band gap is indirect, from a point near k = (0.27, −0.28, 0.53) to Γ. The least direct gap lies at a point near k = (0.3, −0.24, 0.34). Here k is in the reciprocal axes of the conventional cell."]}, "run_times": {"relaxation_and_ground_state": ["The learned potential PET-MAD, first guess at the structure, which DFT may not use (55 atoms): 29 s on 4 vCPUs (Intel Xeon).", "r²SCAN+rVV10 single point, 2 runs (55 atoms, 18 k-points, spin-polarised): 23 s each on 16 vCPUs (AMD EPYC).", "r²SCAN+rVV10 relaxation, 3 runs (55 atoms): from 33 s (18 k-points, 12 steps) to 54 s (18 k-points, 13 steps) on 16 vCPUs (AMD EPYC), summing to 2.1 min.", "r²SCAN+rVV10 single point with band energies, 3 runs (55 atoms, 3×3×3 k-mesh): from 20 s (bands at 15 k-points) to 49 s (bands at 107 k-points) on 16 vCPUs (AMD EPYC), summing to 95 s.", "Together these used 73 vCPU-minutes."]}}